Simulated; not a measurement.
{"formula": "Fr4HgBi2", "space_group": "R-3m", "property": "electric field gradients and quadrupole couplings", "method": {"name": "r²SCAN+rVV10", "program": "dft", "known_error": "These runs use's own PAW data, which differ from the ground state's."}, "notes": ["Spin–orbit coupling is left out, which can move the gradients at and beside Hg and Bi. In our tests it moved some heavy elements' by next to nothing, and Bi's in Bi₂Se₃ by over half.", "We haven't compared a gradient at Fr1, Fr2 and Hg with measurement, so the known error doesn't cover it.", "The remaining notes are on the crystal's structure and ground state.", "Nearly all the compounds of Fr from which the hull is built are copies of like elements' compounds, so a missing competing phase is likelier than usual.", "The ground state's two gaps alone don't show whether spin–orbit coupling has inverted the bands.", "Without spin–orbit coupling, the gap in r²SCAN+rVV10 of a compound of Pb, Bi or Po can be far wider than the real one, as it is in PbTe and Bi₂Te₃.", "With spin–orbit coupling a gap in r²SCAN+rVV10 is usually too narrow, unless the bands are inverted, so it needn't be nearer the real one than the gap without."], "values": {"sites": {"Fr1": {"Vzz_1e21_V_per_m2": 6.36, "asymmetry": 0.0}, "Fr2": {"Vzz_1e21_V_per_m2": 18.4, "asymmetry": 0.0}, "Hg": {"Vzz_1e21_V_per_m2": -59.9, "asymmetry": 0.0, "isotope": "201Hg", "quadrupole_coupling_size_MHz": 561, "highest_NQR_line_MHz": 280}, "Bi": {"Vzz_1e21_V_per_m2": 56.2, "asymmetry": 0.0, "Vzz_axis": "along c (towards a neighbouring Hg)", "isotope": "209Bi", "quadrupole_coupling_size_MHz": 573, "highest_NQR_line_MHz": 95.5}}}, "structure": {"cell": {"a": 6.604, "c": 32.062}, "sites": [["Fr", "6c", 0, 0, 0.207], ["Fr", "6c", 0, 0, 0.3726], ["Hg", "3a", 0, 0, 0], ["Bi", "6c", 0, 0, 0.0857]], "relaxed_in": "r²SCAN+rVV10", "starting_structure": "a guess, made by putting other elements into another crystal's structure, with its cell estimated from like compounds, by learned potentials and a fit to DFT's volumes"}, "ground_state": {"method": "r²SCAN+rVV10", "program": "dft", "energy_above_hull_meV_per_atom": 0, "magnetic_order": "none"}, "notes_on_the_results": {"notes": ["The gradients are for atoms at rest. Vzz is the tensor's principal value of largest size. A coupling is the size of eQVzz/h, for the isotope's tabulated quadrupole moment Q (Stone, IAEA, INDC(NDS)-0833, 2021, and for Bi arXiv:2503.19488). A site's number counts its element's sites in the structure's order.", "By Löwdin's projections in the DFT code, Bi's p orbital along the axis of Vzz holds 1.27 electrons, and the two across it 1.61 each on average. These counts move charge from anions to cations, so they compare only between sites with like neighbours, and to about 0.03 electron. In our tests such counts followed large changes of a gradient, but not always those of about 10%."]}, "run_times": {"this_property": ["r²SCAN+rVV10 single point with electric field gradients (7 atoms, 108 k-points): 27 s on 4 vCPUs (Intel Xeon).", "r²SCAN+rVV10 single point (7 atoms, 108 k-points): 50 s on 4 vCPUs (Intel Xeon).", "Together these used 5.1 vCPU-minutes."]}}